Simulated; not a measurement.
{"formula": "La2ZnAl", "space_group": "P4/mmm", "property": "surface energy and work function", "of": {"face": "(1 0 0)", "termination": "half a plane of ZnAl, with 2 La at 1.87 Å beneath it as cut"}, "method": {"name": "r²SCAN on a slab", "program": "dft", "known_error": "In our r²SCAN tests, work functions were 0.2 eV too low on average and up to 0.7 (37 faces of 16 crystals), and five elements' mean surface energies within 21% of measurement; compounds' are untested."}, "notes": ["The surface stress is rough: in our test on one face of a metal, it went from 0.8 to 1.9 N/m with the mesh and the thickness.", "The cut leaves half of one plane on each side, and a face that ends in a whole plane can have very different values.", "The cut breaks 13.8 La–Al (3.29 Å), 13.8 La–Zn (3.26 Å) and 6.9 La–La (3.74 Å) bonds per nm², for the two new faces together.", "The slab is bare and stoichiometric. A learned potential (PET-OMat) chose its cut and starting positions, from which r²SCAN relaxed it, with its middle held. A reconstruction may have been missed, and no other thickness was tried."], "values": {"surface_energy_J_per_m2": 1.1, "work_function_eV": 3.5, "tensile_surface_stress_averaged_over_directions_N_per_m": 0.7, "outer_atoms_move_out_from_slab_middle_A": {"Zn": -0.08, "Al": -0.43}}, "structure": {"cell": {"a": 3.742, "c": 7.75}, "sites": [["La", "2g", 0, 0, 0.2466], ["Zn", "1c", 0.5, 0.5, 0], ["Al", "1d", 0.5, 0.5, 0.5]], "relaxed_in": "r²SCAN", "starting_structure": "a calculated one from the Materials Project", "slab": {"atoms": 32, "thickness_A": 15.0, "surface_cell": {"a": 3.74, "b": 15.5, "gamma": 90.0}}}, "ground_state": {"method": "r²SCAN", "program": "dft", "energy_above_hull_meV_per_atom": 43, "magnetic_order": "none"}, "notes_on_the_results": {"notes": ["Another cut of this face gives 1.16 J/m², as the mean of its two sides."]}, "run_times": {"this_property": ["The learned potential PET-OMat, first guess at the structure, which DFT may not use (4 atoms): 11 s on 4 vCPUs (AMD EPYC).", "The learned potential PET-OMat, screening and relaxations of candidate slabs, 3 runs (at most 112 atoms): from 30 s (1 face) to 2.5 min (14 faces) on 16 vCPUs, summing to 3.6 min.", "r²SCAN relaxation in a fixed cell, 4 runs (cell with vacuum): from 16 s (16 atoms, 50 k-points, 4 steps) to 72 s (32 atoms, 30 k-points, 5 steps) on 16 vCPUs, summing to 2.7 min.", "r²SCAN relaxation in a fixed cell (8 atoms, 100 k-points, cell with vacuum, 3 steps): 57 s on 4 vCPUs (Intel Xeon).", "r²SCAN single point, 5 runs: from 12 s (8 atoms, 1,080 k-points) to 97 s (16 atoms, 105 k-points, cell with vacuum) on 16 vCPUs, summing to 4.0 min.", "r²SCAN single point, 5 runs: from 24 s (4 atoms, 2,025 k-points) to 77 s (8 atoms, 1,080 k-points) on 4 vCPUs (Intel Xeon), summing to 4.5 min.", "Together these used 3.1 vCPU-hours.", "These runs were for 5 cuts of its faces together."]}}